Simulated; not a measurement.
{"subject": "A step of wet etching: the Si–O bond of Si(OSiH₃)(OH)₂–OH, attacked in water by HF with H₃O⁺, with 3 further water molecules", "context": "The cluster is a free molecule that stands for one site of SiO₂, with no lattice to hold it. The etchant is met in acidified HF. Clusters and etchants are crossed systematically, so this needn't be a workable etch, and one step's rate isn't a film's etch rate.", "cluster_smiles": "O[Si:1](O)(O[SiH3])[OH:2]", "etchant_smiles": "[FH:3].[OH3+]", "numbered_atoms": "1 is the centre, 2 leaves it, and 3 or an atom like it attacks. Protons on N, O, S and halogens are free to move, so the names are of the starting forms.", "total_charge": 1, "method": {"search": "A learned potential (OrbMol-v2), with a correction for the solvent that we fitted to DFT, searched at random for the complexes, intermediates and saddles, with protons passing directly or by way of the other molecules. It kept only paths on which the named etchant breaks the named bond, though a water may bind the centre too, and which leave the cluster's other bonds whole. So an attack by another of the molecules, on another bond or on a capping group may be faster. Most of that search ran on a quicker network that we taught to copy the potential, which then refined the lowest. All structures are closed shells, so no path by way of radicals, or of the solid's own electrons and holes, was searched.", "structures_and_vibrations": "B3LYP-D4 in PySCF, in a C-PCM continuum of water with SMD's radii (but at least 2 Å for metals), then converged the lowest candidates, followed each saddle downhill to both its ends by relaxations in short steps, and gave the vibrations, by differences of its forces. Its basis is def2-SVP on H to F, and def2-TZVP on heavier atoms without the main groups' f functions, with diffuse functions on N, chalcogens and halogens. Every structure, vibration and energy here is from DFT or beyond. ", "energies": "Final energies are single points by PySCF, in the def2-TZVPD basis with density fitting, in SMD's continuum of water at 25 °C, with SMD18's radii for Br and I and at least 2 Å for each metal. Elements past Kr have def2's scalar-relativistic core potentials, and there is no other relativity, no spin–orbit coupling and no counterpoise correction. The second continuum is C-PCM, with 1.2 times the van der Waals radii (1.32 Å for H, and at least 2.4 Å for metals) and no surface tensions. The values in a vacuum are on the same structures. There most ions with two or more negative charges don't bind their last electrons, which only the basis holds in. CCSD(T) is a composite estimate of its basis limit in a vacuum, with ωB97M-V's solvation energy added: Hartree–Fock in quadruple zeta, MP2's correlation extrapolated from triple and quadruple zeta (both by PySCF), and Psi4's DLPNO-CCSD(T) less its local MP2 in triple zeta, with its normal cut-offs, but for a tight one on pairs and looser ones on triples. The bases are jun-cc-pV(n+d)Z for H, B to F and Al to Cl, cc-pwCVnZ for the d block, and aug-cc-pwCVnZ less its highest diffuse shell for the heavier p block, with core potentials from Cu on. The d block's outer cores and the heavier p block's d shells are correlated, and other cores are frozen. On 14 small reactions of ours, the local approximation was 0.014 eV (0.6% of their mean size) from canonical CCSD(T) on average, and at most 0.04 eV (3%), and bound every complex a little too weakly.", "charges_and_bond_orders": "Charges, Wiberg's bond orders (both in intrinsic atomic orbitals) and frontier levels are ωB97M-V's in SMD. Atoms are numbered by their lines in that point's own structure, and angles are in degrees.", "free_energies": "A free energy adds to each method's energy the zero-point and thermal terms of a rigid rotor and harmonic oscillator, with Grimme's free-rotor entropy for soft modes, at 1 mol/L. Each state is the lowest arrangement that was found for it, with no symmetry number or entropy of conformers, so values are for one bond. Changes of conformer and of hydrogen bonds, the moves of protons away from an intermediate's centre or within the reactants' and products' complexes, and a metal's uptake of water are all taken to be fast.", "barriers_and_rates": "The barrier is the largest rise in free energy along the path, from the separate reactants, their complex, or any intermediate that is reached before that rise's top. B3LYP-D4, with estimated thermal terms, judges which minima off the path are so reached. But where such a minimum seemed deep enough to raise the barrier, and its way in lay within about 30 kJ/mol of that top, ωB97M-V at 25 °C settles it for all methods. Every method's barrier is along the path that is lowest by ωB97M-V, which needn't be its own lowest. Rates are Eyring's, with no tunnelling or recrossing. The continuum is that of pure water at 25 °C at every temperature, which is a rough stand-in for a hot or concentrated bath, and its own entropy is counted in the energy. Bringing molecules together costs a gas's entropy here, so a barrier from the separate reactants probably grows too fast with temperature, by roughly 15 kJ/mol in 100 K, and these rates give no reliable activation energy."}, "known_errors": "These calculations missed their check against measurements, in every method. On 31 measured rates of molecules in water, ωB97M-V's barriers are 13 kJ/mol (17%) off on average, which is over a hundredfold in rate. It orders 49 of 53 clearly different pairs of molecules' rates rightly, but its differences are about as far off as the measured ones are large. Against 19 etch rates of Si, Ge and their compounds, each taken as one site's barrier, it's 27 kJ/mol (30%) off, and orders only 16 of 21 clear pairs rightly, so it doesn't predict selectivities. Its 22 activation energies are 30 kJ/mol (51%) too low on average. No molecule tested an oxidation, fluoride's attack on Si, or any bond of Si or Ge but Si–O, and nothing tested HfO₂, ZrO₂, a low-k film or any III–V compound but AlN. For Si–O bonds, ωB97M-V's barriers are 13 kJ/mol (19%) too high on average for four methylsiloxanes with H₃O⁺ and OH⁻, but 30 (30%) too low against six etch rates of silica. In our own tests, three new searches in place of the one, with an earlier and less thorough way of following them up, moved 102 barriers by 4 kJ/mol (6%) on average, 13 of them by over 10, and by at most 26. Converging and vibrating the structures again in a triple-zeta basis on every atom moved 21 smaller cases' barriers by 1.2 kJ/mol (1.4%) on average, and by at most 4. The forces leave out the grid's response. Adding it, on a finer grid, moved 34 structures' free energies by 0.3 kJ/mol on average (0.4% of a typical barrier), and by at most 3.", "separate_reactants": {"about": "The zero of every level is the cluster alone at 1 mol/L, and the etchant together with its waters at 1 mol/L, each in the continuum. That leaves out the coming together of HF and H₃O⁺ from a dilute bath, whose free energy is +21 kJ/mol by ωB97M-V at 1 mol/L, from three waters round each.", "cluster": {"centre": "Si2", "centre's_charge": 1.97, "centre's_neighbours": [{"atoms": "Si2–O4", "group": "OH, which leaves", "length_ang": 1.633, "bond_order": 0.75, "charge": -0.91, "hydrogen_bonds_accepted": 0}, {"atoms": "Si2–O1", "group": "OH", "length_ang": 1.633, "bond_order": 0.75, "charge": -0.91, "hydrogen_bonds_accepted": 0, "angle_from_the_leaving_atom": 102}, {"atoms": "Si2–O3", "group": "OH", "length_ang": 1.638, "bond_order": 0.75, "charge": -0.92, "hydrogen_bonds_accepted": 0, "angle_from_the_leaving_atom": 113}, {"atoms": "Si2–O5", "group": "O(Si)", "length_ang": 1.618, "bond_order": 0.72, "charge": -1.03, "hydrogen_bonds_accepted": 0, "angle_from_the_leaving_atom": 112}], "highest_filled_eV": -11.136, "lowest_empty_eV": 0.59}, "etchant_with_its_waters": {"molecules": "HF + H₃O⁺ + 3 H₂O", "highest_filled_eV": -12.274, "imaginary_modes_counted_as_real_per_cm": ["30i"]}}, "mechanism": "associative: the centre takes a new group, and the bond breaks afterwards", "lowest_path_found": [{"point": "the reactants' complex", "molecules": "Si₂H₆O₄ + HF + H₃O⁺ + 3 H₂O", "free_energy_at_25_C_kJ_per_mol": {"ωB97M-V": 23.5, "PBE0-D3(BJ)": 20.2, "r²SCAN-D4": 22.0, "LC-ωPBE-D3(BJ)": 27.1, "ωB97M-V in C-PCM": 25.4}, "energy_without_thermal_terms_by_ωB97M-V_kJ_per_mol": -41.8, "centre": "Si2", "centre's_charge": 1.97, "centre's_neighbours": [{"atoms": "Si2–O6", "group": "OH, which leaves", "length_ang": 1.641, "bond_order": 0.73, "charge": -0.88, "hydrogen_bonds_accepted": 1}, {"atoms": "Si2–O1", "group": "OH", "length_ang": 1.62, "bond_order": 0.79, "charge": -0.93, "hydrogen_bonds_accepted": 0, "angle_from_the_leaving_atom": 113}, {"atoms": "Si2–O3", "group": "OH", "length_ang": 1.651, "bond_order": 0.7, "charge": -0.86, "hydrogen_bonds_accepted": 1, "angle_from_the_leaving_atom": 101}, {"atoms": "Si2–O4", "group": "O(Si)", "length_ang": 1.614, "bond_order": 0.74, "charge": -1.02, "hydrogen_bonds_accepted": 0, "angle_from_the_leaving_atom": 112}], "imaginary_modes_counted_as_real_per_cm": ["27i"]}, {"point": "saddle 1", "what": "Between the two ends of its descents, Si2–F7 forms, H18 moves from O9 to O6, H24 moves from O11 to O10 and H26 moves from F7 to O11.", "unstable_mode_per_cm": "184i", "that_mode_mostly_changes": ["Si2–F7", "F7–H26"], "free_energy_at_25_C_kJ_per_mol": {"ωB97M-V": 63.8, "PBE0-D3(BJ)": 67.8, "r²SCAN-D4": 59.5, "LC-ωPBE-D3(BJ)": 69.5, "ωB97M-V in C-PCM": 72.3}, "energy_without_thermal_terms_by_ωB97M-V_kJ_per_mol": -10.5, "centre": "Si2", "centre's_charge": 1.92, "centre's_neighbours": [{"atoms": "Si2–O6", "group": "OH, which leaves", "length_ang": 1.702, "bond_order": 0.61, "charge": -0.85, "hydrogen_bonds_accepted": 1}, {"atoms": "Si2–O1", "group": "OH", "length_ang": 1.656, "bond_order": 0.71, "charge": -0.88, "hydrogen_bonds_accepted": 1, "angle_from_the_leaving_atom": 94}, {"atoms": "Si2–O3", "group": "OH", "length_ang": 1.644, "bond_order": 0.75, "charge": -0.91, "hydrogen_bonds_accepted": 0, "angle_from_the_leaving_atom": 98}, {"atoms": "Si2–O4", "group": "O(Si)", "length_ang": 1.626, "bond_order": 0.73, "charge": -1.01, "hydrogen_bonds_accepted": 0, "angle_from_the_leaving_atom": 101}, {"atoms": "Si2–F7", "group": "F", "length_ang": 2.209, "bond_order": 0.2, "charge": -0.62, "hydrogen_bonds_accepted": 1, "angle_from_the_leaving_atom": 174}], "other_changing_bonds": [{"atoms": "O6–H18", "length_ang": 1.465, "bond_order": 0.22}, {"atoms": "F7–H26", "length_ang": 1.306, "bond_order": 0.28}, {"atoms": "O9–H18", "length_ang": 1.053, "bond_order": 0.6}, {"atoms": "O10–H24", "length_ang": 1.505, "bond_order": 0.2}, {"atoms": "O11–H24", "length_ang": 1.039, "bond_order": 0.63}, {"atoms": "O11–H26", "length_ang": 1.085, "bond_order": 0.55}]}, {"point": "intermediate 1", "what": "an adduct", "molecules": "Si₂H₇O₄F + H₃O⁺ + 3 H₂O", "free_energy_at_25_C_kJ_per_mol": {"ωB97M-V": 15.5, "PBE0-D3(BJ)": 22.2, "r²SCAN-D4": 18.5, "LC-ωPBE-D3(BJ)": 22.1, "ωB97M-V in C-PCM": 17.8}, "energy_without_thermal_terms_by_ωB97M-V_kJ_per_mol": -64.7, "note": "It's the same molecule as intermediate 3, but for its conformer and any protons away from the centre, with a like group named as the one that leaves. So no saddle need be crossed between them.", "centre": "Si2", "centre's_charge": 1.93, "centre's_neighbours": [{"atoms": "Si2–O6", "group": "OH₂, which leaves", "length_ang": 1.881, "bond_order": 0.4, "charge": -0.7, "hydrogen_bonds_accepted": 0}, {"atoms": "Si2–O1", "group": "OH", "length_ang": 1.657, "bond_order": 0.73, "charge": -0.91, "hydrogen_bonds_accepted": 0, "angle_from_the_leaving_atom": 85}, {"atoms": "Si2–O3", "group": "OH", "length_ang": 1.685, "bond_order": 0.66, "charge": -0.85, "hydrogen_bonds_accepted": 1, "angle_from_the_leaving_atom": 88}, {"atoms": "Si2–O4", "group": "O(Si)", "length_ang": 1.648, "bond_order": 0.69, "charge": -1.03, "hydrogen_bonds_accepted": 0, "angle_from_the_leaving_atom": 87}, {"atoms": "Si2–F7", "group": "F", "length_ang": 1.701, "bond_order": 0.52, "charge": -0.63, "hydrogen_bonds_accepted": 0, "angle_from_the_leaving_atom": 179}]}, {"point": "saddle 2", "what": "Between the two ends of its descents, Si2–O6 breaks.", "unstable_mode_per_cm": "154i", "that_mode_mostly_changes": ["Si2–O6"], "free_energy_at_25_C_kJ_per_mol": {"ωB97M-V": 23.1, "PBE0-D3(BJ)": 31.9, "r²SCAN-D4": 28.4, "LC-ωPBE-D3(BJ)": 32.9, "ωB97M-V in C-PCM": 22.7}, "energy_without_thermal_terms_by_ωB97M-V_kJ_per_mol": -52.4, "centre": "Si2", "centre's_charge": 1.97, "centre's_neighbours": [{"atoms": "Si2–O6", "group": "OH₂, which leaves", "length_ang": 2.309, "bond_order": 0.2, "charge": -0.75, "hydrogen_bonds_accepted": 0}, {"atoms": "Si2–O1", "group": "OH", "length_ang": 1.634, "bond_order": 0.77, "charge": -0.9, "hydrogen_bonds_accepted": 0, "angle_from_the_leaving_atom": 82}, {"atoms": "Si2–O3", "group": "OH", "length_ang": 1.661, "bond_order": 0.69, "charge": -0.86, "hydrogen_bonds_accepted": 1, "angle_from_the_leaving_atom": 81}, {"atoms": "Si2–O4", "group": "O(Si)", "length_ang": 1.62, "bond_order": 0.73, "charge": -1.02, "hydrogen_bonds_accepted": 0, "angle_from_the_leaving_atom": 82}, {"atoms": "Si2–F7", "group": "F", "length_ang": 1.641, "bond_order": 0.57, "charge": -0.61, "hydrogen_bonds_accepted": 0, "angle_from_the_leaving_atom": 178}]}, {"point": "the products' complex", "molecules": "Si₂H₅O₃F + H₃O⁺ + 4 H₂O", "free_energy_at_25_C_kJ_per_mol": {"ωB97M-V": -8.0, "PBE0-D3(BJ)": -9.1, "r²SCAN-D4": -7.0, "LC-ωPBE-D3(BJ)": -2.9, "ωB97M-V in C-PCM": -10.9}, "energy_without_thermal_terms_by_ωB97M-V_kJ_per_mol": -77.6, "centre": "Si2", "centre's_charge": 2.01, "centre's_neighbours": [{"atoms": "Si2–O6", "group": "OH₃, which leaves", "length_ang": 4.306, "bond_order": 0, "charge": -0.61, "hydrogen_bonds_accepted": 0}, {"atoms": "Si2–O1", "group": "OH", "length_ang": 1.626, "bond_order": 0.76, "charge": -0.91, "hydrogen_bonds_accepted": 1}, {"atoms": "Si2–O3", "group": "OH", "length_ang": 1.617, "bond_order": 0.79, "charge": -0.93, "hydrogen_bonds_accepted": 0}, {"atoms": "Si2–O4", "group": "O(Si)", "length_ang": 1.607, "bond_order": 0.74, "charge": -1.02, "hydrogen_bonds_accepted": 0}, {"atoms": "Si2–F7", "group": "F", "length_ang": 1.607, "bond_order": 0.62, "charge": -0.58, "hydrogen_bonds_accepted": 0}]}], "barrier": {"at_25_C_kJ_per_mol": {"ωB97M-V": 63.8, "PBE0-D3(BJ)": 67.8, "r²SCAN-D4": 59.5, "LC-ωPBE-D3(BJ)": 69.5, "ωB97M-V in C-PCM": 72.3}, "range_over_the_methods_kJ_per_mol": 12.8, "that_range_as_percent_of_ωB97M-V's_barrier": 20, "by_ωB97M-V_it_runs": "from the separate reactants to saddle 1", "its_parts_by_ωB97M-V_kJ_per_mol": {"energy_in_a_vacuum": -37.4, "the_continuum": 26.9, "zero_point_energy": 16.0, "thermal_enthalpy": -3.4, "minus_T_times_entropy": 61.6}, "the_same_rise_by_the_structures'_B3LYP-D4_kJ_per_mol": 68.6}, "rates": [{"celsius": 25, "barrier_by_ωB97M-V_kJ_per_mol": 63.8, "log10_of_the_rate_per_second_with_1_mol_per_L_of_etchant_with_its_parts_together": {"ωB97M-V": 1.6, "PBE0-D3(BJ)": 0.9, "r²SCAN-D4": 2.4, "LC-ωPBE-D3(BJ)": 0.6, "ωB97M-V in C-PCM": 0.1}}, {"celsius": 80, "barrier_by_ωB97M-V_kJ_per_mol": 75.3, "log10_of_the_rate_per_second_with_1_mol_per_L_of_etchant_with_its_parts_together": {"ωB97M-V": 1.7, "PBE0-D3(BJ)": 1.1, "r²SCAN-D4": 2.4, "LC-ωPBE-D3(BJ)": 0.9, "ωB97M-V in C-PCM": 0.5}}], "another_path": {"mechanism": "associative: the centre takes a new group, and the bond breaks afterwards", "points": ["the reactants' complex", {"point": "saddle 3", "what": "Between the two ends of its descents, Si2–F7 forms and H24 moves from F7 to O10.", "unstable_mode_per_cm": "223i", "that_mode_mostly_changes": ["Si2–F7", "F7–H24", "O10–H24"], "free_energy_at_25_C_kJ_per_mol": {"ωB97M-V": 66.2, "PBE0-D3(BJ)": 70.6, "r²SCAN-D4": 64.0, "LC-ωPBE-D3(BJ)": 74.7, "ωB97M-V in C-PCM": 76.9}, "energy_without_thermal_terms_by_ωB97M-V_kJ_per_mol": -13.1, "centre": "Si2", "centre's_charge": 1.93, "centre's_neighbours": [{"atoms": "Si2–O6", "group": "OH, which leaves", "length_ang": 1.659, "bond_order": 0.71, "charge": -0.87, "hydrogen_bonds_accepted": 1}, {"atoms": "Si2–O1", "group": "OH", "length_ang": 1.641, "bond_order": 0.76, "charge": -0.9, "hydrogen_bonds_accepted": 0, "angle_from_the_leaving_atom": 119}, {"atoms": "Si2–O3", "group": "OH", "length_ang": 1.672, "bond_order": 0.67, "charge": -0.85, "hydrogen_bonds_accepted": 1, "angle_from_the_leaving_atom": 113}, {"atoms": "Si2–O4", "group": "O(Si)", "length_ang": 1.659, "bond_order": 0.67, "charge": -1.04, "hydrogen_bonds_accepted": 0, "angle_from_the_leaving_atom": 102}, {"atoms": "Si2–F7", "group": "F", "length_ang": 2.222, "bond_order": 0.2, "charge": -0.6, "hydrogen_bonds_accepted": 1, "angle_from_the_leaving_atom": 80}], "other_changing_bonds": [{"atoms": "F7–H24", "length_ang": 1.204, "bond_order": 0.35}, {"atoms": "O10–H24", "length_ang": 1.149, "bond_order": 0.47}]}, {"point": "intermediate 2", "what": "an adduct", "molecules": "Si₂H₆O₄F⁻ + 2 H₃O⁺ + 2 H₂O", "free_energy_at_25_C_kJ_per_mol": {"ωB97M-V": 39.1, "PBE0-D3(BJ)": 40.1, "r²SCAN-D4": 33.5, "LC-ωPBE-D3(BJ)": 42.2, "ωB97M-V in C-PCM": 42.9}, "energy_without_thermal_terms_by_ωB97M-V_kJ_per_mol": -37.4, "centre": "Si2", "centre's_charge": 1.93, "centre's_neighbours": [{"atoms": "Si2–O6", "group": "OH, which leaves", "length_ang": 1.682, "bond_order": 0.68, "charge": -0.88, "hydrogen_bonds_accepted": 1}, {"atoms": "Si2–O1", "group": "OH", "length_ang": 1.703, "bond_order": 0.62, "charge": -0.82, "hydrogen_bonds_accepted": 1, "angle_from_the_leaving_atom": 119}, {"atoms": "Si2–O3", "group": "OH", "length_ang": 1.763, "bond_order": 0.53, "charge": -0.84, "hydrogen_bonds_accepted": 1, "angle_from_the_leaving_atom": 92}, {"atoms": "Si2–O4", "group": "O(Si)", "length_ang": 1.662, "bond_order": 0.68, "charge": -1.02, "hydrogen_bonds_accepted": 0, "angle_from_the_leaving_atom": 119}, {"atoms": "Si2–F7", "group": "F", "length_ang": 1.733, "bond_order": 0.48, "charge": -0.64, "hydrogen_bonds_accepted": 0, "angle_from_the_leaving_atom": 90}]}, {"point": "saddle 4", "what": "Between the two ends of its descents, H26 moves from O11 to O3.", "unstable_mode_per_cm": "421i", "that_mode_mostly_changes": ["O3–H26", "O11–H26"], "free_energy_at_25_C_kJ_per_mol": {"ωB97M-V": 32.4, "PBE0-D3(BJ)": 33.4, "r²SCAN-D4": 26.8, "LC-ωPBE-D3(BJ)": 35.2, "ωB97M-V in C-PCM": 35.0}, "energy_without_thermal_terms_by_ωB97M-V_kJ_per_mol": -37.1, "note": "By ωB97M-V, with the thermal terms, it lies under a neighbouring minimum, and so is no barrier from that side.", "centre": "Si2", "centre's_charge": 1.93, "centre's_neighbours": [{"atoms": "Si2–O6", "group": "OH, which leaves", "length_ang": 1.674, "bond_order": 0.69, "charge": -0.88, "hydrogen_bonds_accepted": 1}, {"atoms": "Si2–O1", "group": "OH", "length_ang": 1.7, "bond_order": 0.63, "charge": -0.82, "hydrogen_bonds_accepted": 1, "angle_from_the_leaving_atom": 119}, {"atoms": "Si2–O3", "group": "OH", "length_ang": 1.785, "bond_order": 0.5, "charge": -0.8, "hydrogen_bonds_accepted": 1, "angle_from_the_leaving_atom": 88}, {"atoms": "Si2–O4", "group": "O(Si)", "length_ang": 1.657, "bond_order": 0.69, "charge": -1.02, "hydrogen_bonds_accepted": 0, "angle_from_the_leaving_atom": 123}, {"atoms": "Si2–F7", "group": "F", "length_ang": 1.725, "bond_order": 0.49, "charge": -0.64, "hydrogen_bonds_accepted": 0, "angle_from_the_leaving_atom": 91}], "other_changing_bonds": [{"atoms": "O3–H26", "length_ang": 1.242, "bond_order": 0.39}, {"atoms": "O11–H26", "length_ang": 1.174, "bond_order": 0.45}]}, {"point": "intermediate 3", "what": "an adduct", "molecules": "Si₂H₇O₄F + H₃O⁺ + 3 H₂O", "free_energy_at_25_C_kJ_per_mol": {"ωB97M-V": 15.5, "PBE0-D3(BJ)": 22.2, "r²SCAN-D4": 18.4, "LC-ωPBE-D3(BJ)": 22.1, "ωB97M-V in C-PCM": 17.9}, "energy_without_thermal_terms_by_ωB97M-V_kJ_per_mol": -64.7, "note": "It's the same molecule as intermediate 1, but for its conformer and any protons away from the centre, with a like group named as the one that leaves. So no saddle need be crossed between them.", "centre": "Si2", "centre's_charge": 1.93, "centre's_neighbours": [{"atoms": "Si2–O6", "group": "OH, which leaves", "length_ang": 1.684, "bond_order": 0.66, "charge": -0.85, "hydrogen_bonds_accepted": 1}, {"atoms": "Si2–O1", "group": "OH", "length_ang": 1.657, "bond_order": 0.73, "charge": -0.91, "hydrogen_bonds_accepted": 0, "angle_from_the_leaving_atom": 120}, {"atoms": "Si2–O3", "group": "OH₂", "length_ang": 1.878, "bond_order": 0.4, "charge": -0.7, "hydrogen_bonds_accepted": 0, "angle_from_the_leaving_atom": 88}, {"atoms": "Si2–O4", "group": "O(Si)", "length_ang": 1.648, "bond_order": 0.69, "charge": -1.03, "hydrogen_bonds_accepted": 0, "angle_from_the_leaving_atom": 117}, {"atoms": "Si2–F7", "group": "F", "length_ang": 1.702, "bond_order": 0.51, "charge": -0.63, "hydrogen_bonds_accepted": 0, "angle_from_the_leaving_atom": 92}]}, "intermediate 1", "saddle 2", "the products' complex"], "barrier_at_25_C_kJ_per_mol": {"ωB97M-V": 66.2, "PBE0-D3(BJ)": 70.6, "r²SCAN-D4": 64.0, "LC-ωPBE-D3(BJ)": 74.7, "ωB97M-V in C-PCM": 76.9}}, "net_reaction": {"about": "That bond's reaction with the neutral reagent, between separate molecules in the continuum with no explicit water, each at 1 mol/L but for water, which is pure. Against eight measured equilibria, ωB97M-V's net reactions are 28 kJ/mol (109%) too favourable for the four in which HF replaces a borate's OH, and 6 (47%) off on average for the rest. Against the NBS tables (Wagman et al., J. Phys. Chem. Ref. Data 11, Suppl. 2, 1982), ωB97M-V in SMD hydrates a lone HF 14 kJ/mol (43%) too weakly, and a water 4 kJ/mol (16%) too strongly, which by itself makes the side with HF too high.", "smiles": "F + O[Si](O)(O)O[SiH3] >> O + O[Si](O)(F)O[SiH3]", "free_energy_at_25_C_kJ_per_mol": {"ωB97M-V": -33.0, "PBE0-D3(BJ)": -31.6, "r²SCAN-D4": -34.9, "LC-ωPBE-D3(BJ)": -31.8, "CCSD(T)": -34.0, "ωB97M-V in C-PCM": -30.7}, "energy_without_thermal_terms_by_ωB97M-V_kJ_per_mol": -41.0}, "other_saddles_or_held_points": {"about": "These are the structures' own B3LYP-D4 energies, with no thermal terms, above the reactants' complex. None is on the paths above.", "list": [{"between": ["the reactants' complex", "intermediate 3"], "is_a_saddle": true, "energy_kJ_per_mol": 47.1, "changing_bonds_ang": ["Si–F 2.12", "O–H 1.46", "F–H 1.32", "O–H 1.05", "O–H 1.06", "O–H 1.45", "O–H 1.08"]}]}, "starts_in_the_search": 8462, "series": ["Si–OH, with OH or OSiH₃ on the centre, in which what changes is the number of OSiH₃ groups on the centre", "Si(OSiH₃)(OH)₂–OH with each etchant"], "structures_ang": {"the separate cluster": ["O -1.291 1.929 0.038", "Si -0.788 0.436 0.470", "O 0.247 0.451 1.739", "O -2.203 -0.311 0.795", "O 0.019 -0.307 -0.720", "Si 1.414 -0.958 -1.309", "H -0.630 2.605 -0.171", "H -0.037 0.858 2.571", "H -2.192 -1.245 1.052", "H 2.207 0.100 -1.977", "H 2.203 -1.549 -0.201", "H 1.050 -2.008 -2.287"], "the reactants' complex": ["O 0.215 -2.068 -0.680", "Si 0.195 -1.435 0.812", "O -1.049 -0.376 1.050", "O 0.084 -2.666 1.849", "Si -0.057 -4.294 2.100", "O 1.492 -0.483 1.133", "F 0.638 -0.513 -2.786", "O -1.841 2.695 -1.700", "O -0.953 2.224 0.698", "O 0.726 1.825 -2.339", "O 1.567 2.127 0.272", "H 0.359 -1.486 -1.465", "H -1.958 -0.712 1.001", "H 1.072 -4.998 1.448", "H -1.341 -4.772 1.536", "H -0.025 -4.523 3.561", "H -1.072 1.235 0.861", "H 1.713 1.221 0.636", "H -2.105 3.611 -1.892", "H -1.371 2.430 -0.206", "H -2.585 2.141 -1.991", "H 2.376 -0.883 1.113", "H 0.060 2.333 0.581", "H 0.674 0.522 -2.581", "H -0.194 2.159 -2.228", "H 2.226 2.712 0.678", "H 1.153 1.974 -1.461"], "saddle 1": ["O 0.185 0.383 1.206", "Si -1.106 -0.203 0.350", "O -0.890 -0.753 -1.184", "O -2.582 0.364 0.729", "Si -3.577 1.641 0.400", "O -1.111 -1.710 1.141", "F -0.888 1.758 -0.644", "O 2.470 -1.049 0.836", "O 0.999 -3.067 1.329", "O 2.554 -0.021 -1.754", "O 1.145 2.095 -1.856", "H 0.383 1.315 1.025", "H -0.881 -0.075 -1.875", "H -3.044 2.897 0.974", "H -4.872 1.327 1.049", "H -3.795 1.790 -1.058", "H 1.727 -2.352 1.163", "H 0.088 -2.540 1.280", "H 1.756 -0.414 1.099", "H 3.231 -0.865 1.410", "H 3.469 0.149 -2.027", "H 0.942 2.255 -2.795", "H 1.109 -3.407 2.236", "H 1.722 1.232 -1.804", "H 2.614 -0.411 -0.850", "H 0.213 1.953 -1.320", "H -1.861 -2.291 0.940"], "intermediate 1": ["O -0.844 -0.450 -2.602", "Si 0.345 0.145 -1.615", "O -0.002 1.430 -0.582", "O 1.772 -0.644 -1.380", "Si 3.321 -0.519 -1.930", "O -0.377 -1.001 -0.311", "F 0.972 1.187 -2.805", "O -0.019 1.321 1.984", "O -2.435 0.884 2.585", "O -2.932 -0.620 0.339", "O 1.033 -1.100 2.004", "H -0.867 -0.048 -3.483", "H 0.238 2.302 -0.931", "H 3.386 -0.774 -3.389", "H 4.119 -1.543 -1.217", "H 3.877 0.825 -1.640", "H -1.340 -0.879 -0.064", "H -0.021 1.422 0.966", "H 0.444 0.444 2.145", "H 0.147 -1.119 0.524", "H -1.014 1.186 2.267", "H 0.765 -1.731 2.693", "H -2.748 0.368 1.803", "H -3.396 -0.142 -0.368", "H -2.986 1.683 2.616", "H -3.436 -1.441 0.463", "H 1.997 -1.186 1.925"], "saddle 2": ["O 0.530 -1.745 2.256", "Si -0.681 -1.677 1.162", "O -1.555 -0.271 1.019", "O -0.604 -2.600 -0.167", "Si 0.372 -3.241 -1.332", "O 0.857 -0.418 -0.012", "F -1.781 -2.530 2.031", "O -1.047 3.041 -1.149", "O -0.736 2.198 1.209", "O 1.825 1.760 1.496", "O -0.406 0.621 -2.239", "H 1.398 -1.399 2.004", "H -2.457 -0.320 1.378", "H 0.446 -2.329 -2.495", "H -0.233 -4.527 -1.752", "H 1.730 -3.480 -0.790", "H 0.448 -0.023 -0.818", "H -1.064 1.241 1.150", "H 0.110 0.575 -3.060", "H -0.411 3.727 -1.409", "H -0.801 2.234 -1.667", "H 0.257 2.130 1.382", "H 1.272 0.330 0.468", "H -0.853 2.604 0.252", "H 2.154 1.590 2.394", "H 2.440 2.404 1.107", "H -1.208 0.103 -2.418"], "the products' complex": ["O -0.272 -0.565 1.708", "Si 1.098 0.309 1.746", "O 2.146 -0.054 0.570", "O 0.683 1.861 1.805", "Si 0.217 3.294 1.133", "O -1.051 -0.047 -1.968", "F 1.885 -0.026 3.107", "O -2.189 0.688 0.193", "O -0.925 -2.578 -1.760", "O 1.422 0.862 -1.888", "O -0.146 -3.092 0.835", "H -0.229 -1.520 1.427", "H 1.942 0.244 -0.351", "H 0.228 3.175 -0.344", "H -1.145 3.624 1.609", "H 1.171 4.340 1.564", "H -0.116 0.329 -1.956", "H -0.726 -3.715 1.303", "H -1.645 0.205 0.858", "H -3.092 0.346 0.285", "H -1.539 0.275 -1.116", "H -0.294 -2.987 -2.374", "H -0.614 -2.820 -0.854", "H 1.958 0.566 -2.643", "H 1.462 1.833 -1.906", "H 0.747 -3.466 0.918", "H -0.975 -1.079 -1.902"], "saddle 3": ["O 0.186 -2.746 -0.846", "Si 0.223 -1.523 0.247", "O -1.154 -0.597 0.447", "O 0.198 -2.414 1.647", "Si 0.083 -3.972 2.157", "O 1.618 -0.645 0.439", "F 0.220 -0.393 -1.667", "O -1.699 2.984 -1.760", "O -1.077 1.987 0.588", "O 0.732 1.852 -2.147", "O 1.494 2.086 0.407", "H 0.194 -2.464 -1.773", "H -1.699 -0.891 1.196", "H 1.231 -4.773 1.665", "H -1.179 -4.590 1.677", "H 0.091 -3.963 3.638", "H -1.169 0.974 0.507", "H 1.686 1.120 0.502", "H -1.818 3.947 -1.816", "H -1.407 2.392 -0.278", "H -2.461 2.595 -2.222", "H 2.141 -0.930 1.205", "H -0.069 2.149 0.615", "H 0.481 0.753 -1.924", "H -0.137 2.335 -2.163", "H 2.115 2.569 0.974", "H 1.179 2.157 -1.315"], "intermediate 2": ["O -0.159 0.403 -1.346", "Si -1.332 0.287 -0.116", "O -0.297 -0.935 0.621", "O -2.600 -0.782 -0.210", "Si -4.157 -0.708 -0.745", "O -1.213 1.283 1.234", "F -2.241 1.503 -0.951", "O 1.674 -1.101 -1.997", "O 1.144 1.834 2.494", "O 3.654 -0.464 -0.432", "O 1.910 -0.447 1.611", "H -0.343 1.061 -2.033", "H -0.771 -1.541 1.209", "H -4.924 0.345 -0.034", "H -4.773 -2.026 -0.460", "H -4.215 -0.456 -2.206", "H 0.261 1.733 2.053", "H -1.719 2.106 1.147", "H 2.483 -0.888 -1.420", "H 1.424 -2.026 -1.822", "H 4.077 0.379 -0.670", "H 1.762 0.494 1.984", "H 1.551 2.615 2.087", "H 4.378 -1.109 -0.354", "H 0.860 -0.463 -1.690", "H 0.962 -0.691 1.153", "H 2.603 -0.404 0.895"], "saddle 4": ["O -0.699 0.508 -1.164", "Si -1.370 -0.060 0.291", "O 0.107 -1.020 0.576", "O -2.272 -1.449 0.237", "Si -3.850 -1.817 -0.065", "O -1.053 0.756 1.718", "F -2.758 0.924 0.009", "O 1.271 -0.303 -2.418", "O 1.367 1.711 2.608", "O 3.344 0.734 -1.281", "O 2.316 -0.183 1.075", "H -1.251 1.125 -1.669", "H 0.140 -1.876 0.126", "H -4.746 -1.216 0.952", "H -3.968 -3.294 -0.002", "H -4.258 -1.357 -1.415", "H 0.456 1.403 2.383", "H -1.700 1.453 1.906", "H 1.188 -0.031 -3.350", "H 2.110 0.130 -2.034", "H 3.432 1.698 -1.374", "H 2.117 0.584 1.699", "H 1.464 1.566 3.562", "H 4.202 0.363 -1.548", "H 0.418 0.051 -1.878", "H 1.253 -0.595 0.795", "H 2.740 0.194 0.263"], "intermediate 3": ["O -2.681 -0.521 0.397", "Si -1.417 0.509 0.688", "O -0.648 -0.242 -0.852", "O -1.279 1.966 -0.070", "Si -1.566 3.546 0.305", "O -0.077 -0.041 1.548", "F -2.125 1.164 2.090", "O -0.262 -2.874 -0.876", "O 2.373 -2.787 -0.087", "O 2.287 -0.356 0.600", "O 1.684 0.885 -1.653", "H -3.380 -0.489 1.067", "H -0.508 -1.233 -0.874", "H -3.010 3.777 0.550", "H -1.131 4.353 -0.858", "H -0.792 3.954 1.503", "H -0.094 0.170 2.495", "H 0.166 0.197 -1.213", "H 2.081 0.581 -2.486", "H -0.434 -3.285 -1.740", "H -0.862 -3.322 -0.258", "H 2.368 -1.365 0.349", "H 1.438 -2.954 -0.360", "H 2.550 -3.399 0.644", "H 1.365 -0.241 1.029", "H 2.225 0.151 -0.265", "H 1.728 1.855 -1.675"]}, "run_times": ["search by a learned potential (OrbMol-v2) plus a model of solvation (27 atoms): 674 s on 32 vCPUs (AMD EPYC).", "convergence of saddles, with the descents to their ends, by B3LYP-D4 in C-PCM water, in PySCF, 5 runs (27 atoms): 597 to 688 s each on 8 vCPUs (AMD EPYC).", "relaxation of the lowest candidates by B3LYP-D4 in C-PCM water, in PySCF, 6 runs (27 atoms): 106 to 628 s each on 8 vCPUs (AMD EPYC).", "vibrations by B3LYP-D4 in C-PCM water, in PySCF, 10 runs (27 atoms): 650 to 1,152 s each on 16 vCPUs (AMD EPYC, Intel Xeon).", "def2-TZVPD single points in PySCF, in four functionals in SMD water, and in ωB97M-V also in C-PCM and a vacuum, 16 runs (2 to 27 atoms): 11 to 1,833 s each on 4 vCPUs (AMD EPYC, Intel Xeon).", "search by a learned potential (OrbMol-v2) plus a model of solvation, 4 runs (11 to 15 atoms): 74 to 392 s each on 16 vCPUs (AMD EPYC, Intel Xeon).", "relaxation of the lowest candidates by B3LYP-D4 in C-PCM water, in PySCF, 9 runs (2 to 15 atoms): 12 to 236 s each on 4 vCPUs (AMD EPYC, Intel Xeon).", "vibrations by B3LYP-D4 in C-PCM water, in PySCF, 5 runs (2 to 15 atoms): 7 to 311 s each on 4 vCPUs (AMD EPYC).", "search by a learned potential (OrbMol-v2) plus a model of solvation, 2 runs (2 to 3 atoms): 10 to 11 s each on 4 vCPUs (AMD EPYC)."]}